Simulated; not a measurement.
{"guest": "N", "face": "Rh(100)", "about": "N on the face and between the atoms under it. That bears on whether it gathers at the face of a growing film of Rh, or is buried in it.", "coverage": "6 N atoms in the cell, or 10.4 on each nm². One goes under the face while the others stay on their sites.", "method": "Plane-wave PAW DFT in VASP 6.6.1, with its usual datasets at 450 eV. rev-vdW-DF2 made the structures, from the proposals of the learned potential PET-MAD. RPBE, BEEF-vdW and r²SCAN+rVV10 are single points on those, with all lengths scaled to each one's own lattice. The face is an ideal one, in a small cell with no other defect, and energies are electronic unless they say otherwise. The slab is Rh48, 9.4 Å thick with its lowest 16 atoms held, in a cell of 0.58 nm² by 23 Å. Its k-mesh is 3×3 for structures and 5×5 for energies, which are extrapolated from a Gaussian smearing of 0.2 eV, and have a dipole correction. The slab's runs have no spin, and each state was tested for a magnet from one start in rev-vdW-DF2. Against rev-vdW-DF2's, lengths are +1.2% in RPBE, +1.2% in BEEF-vdW, -0.3% in r²SCAN+rVV10. A depth is measured from the surface that a ball of radius 4 Å traces as it rolls over the film's nuclei. An atom is on the face where that is negative, shallow down to 2.15 Å, and deep from there to 4.3 Å.", "search": "PET-MAD relaxed 64 layers on the lone atom's sites, and DFT 4 of them. The layer is the lowest whose atoms all stay apart and on the face. The atom that goes under is PET-MAD's most weakly bound, among those whose removal moves no other by over 0.9 Å, if there are any. PET-MAD relaxed 472 starts of that atom, on the face and under it, and found 63 minima that leave the other atoms on their sites. DFT relaxed the lowest few of each zone, and also started in up to three shallow holes where PET-MAD has no minimum. A zone's state is the lowest that ended there. Any structure in which whole planes of the film had slid was set aside, even if lower, since these values are for the unfaulted film. PET-MAD then tried 96 bands between near minima, and 48 pushes of the atom. A top is the highest saddle that DFT converged on the lowest route that was found between two states, and was followed down on both sides. A route may begin at any site on the face whose depth is less than −0.8 Å, since moves along the face are taken to be easier. A lower state or route may exist, and a hop this near the face needn't have the bulk's barrier. Last, as a test, each buried state with a film atom over 0.6 Å off its clean site was shaken at random, by about 0.08 Å an atom, and relaxed again. One such shake can miss an unstable state.", "known_errors": ["Our check against measurements, mostly quoted ones, had only lone atoms in pure metals, with no halogen and only two on a lattice site. It added the interstitials' zero-point energies. For the deepest H's energy against the enthalpy of solution in the bulk, in 14 cases (H), rev-vdW-DF2 was off by a mean 0.11 eV (24% of their mean size), and by 21% in the changes between them, which met our mark. The first figure is 42% in RPBE, 52% in BEEF-vdW and 23% in r²SCAN+rVV10. For the face's state against the deepest, beside the enthalpy of segregation, in 15 cases (C, S, Si and H), rev-vdW-DF2 was off by a mean 0.29 eV (23% of their mean size), and by 56% in the changes between them, which missed our mark. The first figure is 25% in RPBE, 25% in BEEF-vdW and 30% in r²SCAN+rVV10. Those on a lattice site were off by 0.70 eV (50%) and 0.75 eV (79%), against measurements that we had marked beforehand as weak.", "For the barriers against measured ones, most of which are of diffusion in the bulk and were set beside the inner hop's, in 15 cases (C, H, N and O), rev-vdW-DF2 was off by a mean 0.24 eV (18% of their mean size), and by 34% in the changes between them, which missed our mark. The first figure is 17% in RPBE, 19% in BEEF-vdW and 19% in r²SCAN+rVV10.", "In random samples, the differences between a case's states and tops moved by a mean 0.01 eV (1% of their mean size) and at most 0.10 eV, in 174 cases, with two more k-points each way in rev-vdW-DF2. Lone atoms' formation energies then moved by a mean 0.01 eV (1% of their mean size) and at most 0.14 eV, in 171 cases. The Bader charges' grid wasn't tested.", "Our DFT code, a second code with its own datasets, differed on the energies between states and tops by a mean 0.02 eV (1% of their mean size) and at most 0.14 eV, in 122 cases, and in r²SCAN+rVV10 by a mean 0.02 eV (1% of their mean size) and at most 0.15 eV, in 122 cases. It didn't repeat the formation energies.", "On lattice sites, a larger slab moved those differences in rev-vdW-DF2 by a mean 0.11 eV (13% of their mean size) and at most 0.53 eV, in 18 cases, and the formation energies by a mean 0.09 eV (5% of their mean size) and at most 0.59 eV, in 20 cases.", "Between the atoms, a larger slab moved those differences in rev-vdW-DF2 by a mean 0.08 eV (4% of their mean size) and at most 0.37 eV, in 9 cases, and the formation energies by a mean 0.05 eV (4% of their mean size) and at most 0.20 eV, in 9 cases.", "With three times the starts, on the same potential, 1 of 119 states and 1 of 15 tops were new or over 0.05 eV lower."], "states": {"on the face": {"mean_formation_energy_eV": {"from": "NH3 less 3/2 H2, in the gas", "rev-vdW-DF2": 0.83, "RPBE": 1.18, "BEEF-vdW": 1.02, "r²SCAN+rVV10": 0.9, "range": "0.35 eV, 36% of their mean size", "signs": "agree"}, "in_rev-vdW-DF2": {"depth_Å": -1.35, "height_over_the_clean_face's_outermost_atoms_Å": 1.5, "nearest_neighbours_Å": {"Rh": [1.88, 1.93, 1.93]}, "nearest_other_guest_Å": 2.82, "bader_charge_e": -0.62, "largest_move_of_a_film_atom_Å": 0.88, "strain_energy_of_the_film_without_its_guests_on_the_structures_mesh_eV": 3.96, "wavenumbers_cm-1": "445 523 532", "it_and_its_neighbours_Å": "N 0.00 0.00 1.50; Rh -1.40 0.62 0.41; Rh 1.48 0.61 0.42; Rh 0.03 -1.72 0.64; N -0.71 -3.30 1.39; N 1.88 2.48 0.05; N -3.00 0.50 1.39; N 2.02 -1.32 0.05; N -3.71 3.81 1.50"}}, "shallow": {"energy_over_that_on_the_face_eV": {"rev-vdW-DF2": 0.25, "RPBE": 0.38, "BEEF-vdW": 0.27, "r²SCAN+rVV10": 0.24, "range": "0.14 eV, 49% of their mean size", "signs": "agree"}, "in_rev-vdW-DF2": {"depth_Å": 0.78, "height_over_the_clean_face's_outermost_atoms_Å": -0.61, "nearest_neighbours_Å": {"Rh": [1.88, 1.88, 1.91, 1.94]}, "nearest_other_guest_Å": 3.21, "bader_charge_e": -0.74, "largest_move_of_a_film_atom_Å": 0.97, "strain_energy_of_the_film_without_its_guests_on_the_structures_mesh_eV": 4.45, "wavenumbers_cm-1": "503 600 689", "it_and_its_neighbours_Å": "N 0.00 0.00 -0.61; Rh -0.46 1.31 0.67; Rh -1.21 -0.84 -1.78; Rh 0.81 1.20 -1.85; Rh 1.05 -1.23 0.47; N 0.28 -2.72 1.38; N 2.87 3.06 0.05; N -2.06 1.09 1.62; N 3.02 -0.75 0.15; N -2.70 -3.27 1.56"}}, "deep": {"energy_over_that_on_the_face_eV": {"rev-vdW-DF2": 0.34, "RPBE": 0.47, "BEEF-vdW": 0.36, "r²SCAN+rVV10": 0.36, "range": "0.13 eV, 34% of their mean size", "signs": "agree"}, "in_rev-vdW-DF2": {"depth_Å": 2.5, "height_over_the_clean_face's_outermost_atoms_Å": -1.9, "nearest_neighbours_Å": {"Rh": [1.93, 1.95, 1.96, 1.97, 2.07]}, "nearest_other_guest_Å": 2.85, "bader_charge_e": -0.76, "largest_move_of_a_film_atom_Å": 1.16, "strain_energy_of_the_film_without_its_guests_on_the_structures_mesh_eV": 4.65, "wavenumbers_cm-1": "464 521 553", "it_and_its_neighbours_Å": "N 0.00 0.00 -1.90; Rh -0.10 -0.01 -3.83; Rh 1.93 -0.01 -1.61; Rh -0.06 -1.95 -1.78; Rh -0.06 1.97 -1.79; Rh -2.06 0.01 -1.76; N 3.14 2.00 1.32; N -1.88 -0.04 0.24; N 0.97 -2.09 1.52; N -1.80 3.77 0.20; N 0.15 1.30 1.73"}}}, "barriers": {"rates": "By transition-state theory for one atom, at kT/h over the highest in free energy of the top and the two states, with no tunnelling or count of equivalent paths. Only that atom vibrates, harmonically and as in rev-vdW-DF2, with modes under 50 cm⁻¹ raised to that. At a top it has the two modes across its own motion.", "°C": [200, 300, 400], "from the face to the shallow state": {"route": "PET-MAD's route has 2 saddles, of which DFT tried the highest 2. DFT tried the tops of 3 routes.", "inward": {"barrier_eV": {"rev-vdW-DF2": 0.66, "RPBE": 0.72, "BEEF-vdW": 0.68, "r²SCAN+rVV10": 0.71, "range": "0.06 eV, 9% of their mean size"}, "rev-vdW-DF2_zero_point_change_to_the_top_eV": -0.01, "rev-vdW-DF2_prefactor_at_300_°C_per_s": "7.1e+12", "log10_rate_constant_per_s": {"rev-vdW-DF2": [5.9, 7.2, 8.0], "RPBE": [5.3, 6.6, 7.6], "BEEF-vdW": [5.8, 7.0, 7.9], "r²SCAN+rVV10": [5.4, 6.7, 7.6], "range": [0.6, 0.6, 0.4]}}, "outward": {"barrier_eV": {"rev-vdW-DF2": 0.41, "RPBE": 0.34, "BEEF-vdW": 0.4, "r²SCAN+rVV10": 0.48, "range": "0.14 eV, 34% of their mean size"}, "rev-vdW-DF2_zero_point_change_to_the_top_eV": -0.03, "rev-vdW-DF2_prefactor_at_300_°C_per_s": "8.9e+12", "log10_rate_constant_per_s": {"rev-vdW-DF2": [8.9, 9.6, 10.2], "RPBE": [9.6, 10.2, 10.7], "BEEF-vdW": [8.9, 9.7, 10.2], "r²SCAN+rVV10": [8.2, 9.0, 9.7], "range": [1.4, 1.2, 1.0]}}, "top_in_rev-vdW-DF2": {"depth_Å": -0.56, "height_over_the_clean_face's_outermost_atoms_Å": 0.38, "nearest_neighbours_Å": {"Rh": [1.84, 1.9, 1.91]}, "nearest_other_guest_Å": 2.79, "bader_charge_e": -0.73, "largest_move_of_a_film_atom_Å": 1.34, "strain_energy_of_the_film_without_its_guests_on_the_structures_mesh_eV": 4.45, "wavenumbers_cm-1": "501 775", "it_and_its_neighbours_Å": "N 0.00 0.00 0.38; Rh -1.56 0.94 0.11; Rh 1.83 0.52 0.35; Rh 0.37 -1.88 0.45; N -0.40 -3.37 1.34; N 2.27 2.42 0.10; N -2.75 0.39 1.54; N 2.37 -1.45 0.07; N -3.37 -3.78 1.73"}, "minima_on_its_two_sides_in_rev-vdW-DF2": {"outer": {"is": "on the face", "depth_Å": -1.34, "eV_against_the_top_on_the_structures_mesh": -0.65}, "inner": {"is": "with one of the layer's guests under the face", "depth_Å": 0.29, "eV_against_the_top_on_the_structures_mesh": -0.31}}}, "from the shallow state to the deep state": {"route": "PET-MAD's route has 6 saddles, of which DFT tried the highest 4. DFT tried the tops of 3 routes.", "inward": {"barrier_eV": {"rev-vdW-DF2": 0.81, "RPBE": 0.78, "BEEF-vdW": 0.77, "r²SCAN+rVV10": 0.84, "range": "0.07 eV, 9% of their mean size"}, "rev-vdW-DF2_zero_point_change_to_the_top_eV": -0.03, "rev-vdW-DF2_prefactor_at_300_°C_per_s": "8.2e+12", "log10_rate_constant_per_s": {"rev-vdW-DF2": [4.5, 6.0, 7.0], "RPBE": [4.8, 6.2, 7.3], "BEEF-vdW": [4.9, 6.4, 7.4], "r²SCAN+rVV10": [4.2, 5.8, 6.9], "range": [0.7, 0.6, 0.5]}}, "outward": {"barrier_eV": {"rev-vdW-DF2": 0.72, "RPBE": 0.69, "BEEF-vdW": 0.68, "r²SCAN+rVV10": 0.71, "range": "0.04 eV, 6% of their mean size"}, "rev-vdW-DF2_zero_point_change_to_the_top_eV": -0.01, "rev-vdW-DF2_prefactor_at_300_°C_per_s": "6.7e+12", "log10_rate_constant_per_s": {"rev-vdW-DF2": [5.3, 6.6, 7.5], "RPBE": [5.5, 6.8, 7.7], "BEEF-vdW": [5.6, 6.9, 7.8], "r²SCAN+rVV10": [5.3, 6.7, 7.6], "range": [0.3, 0.3, 0.3]}}, "top_in_rev-vdW-DF2": {"depth_Å": 1.39, "height_over_the_clean_face's_outermost_atoms_Å": -0.82, "nearest_neighbours_Å": {"Rh": [1.82, 1.84, 1.87]}, "nearest_other_guest_Å": 3.03, "bader_charge_e": -0.68, "largest_move_of_a_film_atom_Å": 1.26, "strain_energy_of_the_film_without_its_guests_on_the_structures_mesh_eV": 5.15, "wavenumbers_cm-1": "638 724", "it_and_its_neighbours_Å": "N 0.00 0.00 -0.82; Rh -1.37 0.65 -1.84; Rh 0.69 -1.41 -1.79; Rh -0.11 0.37 1.01; N 1.70 0.51 1.64; N -3.54 -1.57 0.09; N -0.64 -3.52 1.33; N -3.46 2.35 0.19; N -1.75 -0.26 1.77"}, "minima_on_its_two_sides_in_rev-vdW-DF2": {"outer": {"is": "with one of the layer's guests under the face", "depth_Å": 1.62, "eV_against_the_top_on_the_structures_mesh": -0.71}, "inner": {"is": "shallow", "depth_Å": 0.96, "eV_against_the_top_on_the_structures_mesh": -0.28}}}}, "doubts": ["Some of these results are doubtful; see the notes after them."], "notes_on_the_results": {"doubts": ["The state on the face isn't the lowest that was found. A structure with two guests bonded lies 1.37 eV lower, in rev-vdW-DF2 on the structures' mesh, and such structures weren't sought for themselves.", "The shallow state has a whole plane of the film shifted sideways by 0.3 Å, so its energy may depend on the slab's size.", "The shallow state isn't the lowest that was found. A structure with one of the layer's guests under the face lies 0.11 eV lower, in rev-vdW-DF2 on the structures' mesh, and such structures weren't sought for themselves.", "The top before the shallow state may be too high, as another route couldn't be settled in DFT. Its proposed saddle didn't converge.", "The top before the deep state has a whole plane of the film shifted sideways by 0.3 Å, so its energy may depend on the slab's size."]}, "run_times": ["rev-vdW-DF2 single points on a crystal at several volumes in VASP (1 atoms): 361 s on 16 vCPUs (AMD EPYC).", "RPBE single points on a crystal at several volumes in VASP (1 atoms): 28 s on 16 vCPUs (Intel Xeon).", "BEEF-vdW single points on a crystal at several volumes in VASP (1 atoms): 242 s on 16 vCPUs (Intel Xeon).", "r²SCAN+rVV10 single points on a crystal at several volumes in VASP (1 atoms): 82 s on 16 vCPUs (AMD EPYC).", "a search with the learned potential PET-MAD, 9 runs (48 to 54 atoms): 20 to 5,334 s each on 16 vCPUs (AMD EPYC, Intel Xeon).", "rev-vdW-DF2 relaxation of a slab in VASP, with the learned potential PET-MAD choosing the steps, 21 runs (48 to 54 atoms): 569 to 2,015 s each on 16 vCPUs (AMD EPYC, Intel Xeon).", "rev-vdW-DF2 single point on a slab in VASP, with Bader's charges by critic2, 7 runs (48 to 54 atoms): 865 to 1,738 s each on 16 vCPUs (AMD EPYC, Intel Xeon).", "RPBE, BEEF-vdW and r²SCAN+rVV10 single points on a slab in VASP, 6 runs (48 to 54 atoms): 3,123 to 5,303 s each on 16 vCPUs (AMD EPYC, Intel Xeon).", "rev-vdW-DF2 test for spin in VASP (48 atoms): 4,755 s on 16 vCPUs (AMD EPYC).", "rev-vdW-DF2 test for spin, force constants of a guest, and single point without it in VASP, 5 runs (54 atoms): 2,101 to 3,880 s each on 16 vCPUs (AMD EPYC).", "rev-vdW-DF2 search for a saddle in VASP, with the learned potential PET-MAD choosing the steps, 10 runs (54 atoms): 1,317 to 3,628 s each on 16 vCPUs (AMD EPYC, Intel Xeon).", "rev-vdW-DF2 relaxations from a saddle's two sides in VASP, with the learned potential PET-MAD choosing the steps, 2 runs (54 atoms): 3,187 to 3,876 s each on 16 vCPUs (AMD EPYC).", "rev-vdW-DF2 relaxation of a molecule, and its single points in four functionals, in VASP, 2 runs (2 to 4 atoms): 132 to 197 s each on 16 vCPUs (AMD EPYC, Intel Xeon)."]}